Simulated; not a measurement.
{"formula": "ZrO2", "space_group": "Pca2_1", "property": "second-order optical susceptibility", "method": {"name": "r²SCAN perturbation theory to third order, for the electrons at low frequency with the ions held", "program": "The DFT code, with our own scripts for the figures over directions", "known_error": "In our tests on 17 crystals with gaps over 1.5 eV in r²SCAN, a main entry was typically 15% from the one measured with infrared light and at worst 3 times it, in NaNO₂, and small entries were far rougher."}, "notes": ["The response has local fields but no excitons, and keeps r²SCAN's own gap, which is about 4.4 eV on its k-mesh, though a mesh can miss the band edges.", "d is half of χ⁽²⁾, in Voigt's notation with x, y and z along a, b and c. Symmetry, and Kleinman's at low frequency, gives the entries that aren't listed, and all change sign in the inverted crystal.", "A powder's d is Kurtz and Perry's root mean square over orientations, which ignores phase matching. The largest d is a size, without its sign.", "The remaining notes are on the crystal's structure and ground state.", "The gap in r²SCAN is typically 20 to 30% too narrow, by our tests."], "structure": {"cell": {"a": 5.287, "b": 5.073, "c": 5.098}, "sites": [["Zr", "4a", 0.0306, 0.2335, 0], ["O", "4a", 0.1341, 0.4322, 0.3584], ["O", "4a", 0.2294, 0.9636, 0.7512]], "relaxed_in": "r²SCAN", "starting_structure": "a calculated one from the Materials Project"}, "values": {"powder_d_pm_per_V": 5.23, "largest_d_with_pump_and_harmonic_polarised_alike_pm_per_V": 9.82, "light_polarised_for_that_d": "along c", "d_pm_per_V": {"d33": 9.82, "d31": -5.78, "d32": -3.29}, "refractive_indices_for_light_polarised": {"along a": 2.218, "along b": 2.286, "along c": 2.23}, "miller_ratio_pm_per_V": 0.079}, "measured": ["Measured on ZrO2 (phase not stated): refractive index 2.19 (average index).", "Measured on ZrO2 (phase not stated): refractive index 2.19.", "Measured on ZrO2 (cubic, Fm-3m): refractive index 2.16.", "Measured on ZrO2 (phase not stated): refractive index 2.05 (at 525 nm, approximate, for 500-550 nm)."], "ground_state": {"method": "r²SCAN", "program": "dft", "energy_above_hull_meV_per_atom": 17, "magnetic_order": "none"}, "notes_on_the_results": {"notes": ["Miller's ratio is the powder's d over the cube of the mean linear susceptibility. The run bounds its own numerical error at 0.18 pm/V in an entry of d.", "The remaining notes are on the crystal's structure and ground state.", "The crystal lies 17 meV per atom above another structure of this formula, a measured one (COD 2300296) in space group P2_1/c."]}, "run_times": {"this_property": ["r²SCAN DFPT Raman tensors and χ⁽²⁾ with their ground state (12 atoms, 3×3×3 k-mesh, 4×4×4 k-mesh for the field's response in a reduced basis): 1.8 min on 16 vCPUs (AMD EPYC)."]}}